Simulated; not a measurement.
{"formula": "Sr2Ni3RhAs4", "space_group": "P-4m2", "property": "orbital make-up of the electronic states", "method": {"name": "r²SCAN, with Löwdin's projections of the states", "program": "our DFT code", "known_error": "In our tests on 61 crystals, our DFT code and VASP agreed within 0.05 eV on a centre and 1 point on a share nine times in ten, but another choice of orbitals often changes a share by 10 to 60% of itself, and typically moves a centre by 0.1 eV, or by 0.3 for an early metal's d and 0.7 for a metal's p."}, "notes": ["Our DFT code projects the states on free atoms' orbitals, made orthogonal by Löwdin's method, and our own script averages over energy, so counts and shares are approximate.", "A shell's centre is the mean energy of the middle 80% of its filled states, over all its element's atoms, and its marks are the means around their 10% and 90% points. Its count includes its share of the bonds, so a formally empty shell has one too.", "Energies are from the Fermi level, and states are counted down to −12 eV, or −17 for As 4s and As 4p. A shell may have gaps between its marks, so its centre is a mean and needn't be a level. Weight in a distant band can pull a mark far out, and the centre too.", "Densities of states are of both spins, and are converged to about 5%, except beside narrow peaks and in dips. Those at the Fermi level are averaged over about 0.1 eV, so beside a steep edge they take in its tail.", "The rest of the states lies in shells that aren't named, such as most elements' outer s, or in no orbital, as between the atoms. Most metals' empty p shells aren't projected on, so their neighbours' counts and shares take in part of that weight.", "The empty d shell of Sr is projected on for the shares, and not for the counts.", "The d shell of Sr is wide enough to take in part of the neighbours' states, so its weight at the Fermi level can be too high.", "The remaining notes are on the crystal's structure and ground state.", "r²SCAN can give a metal moments that are too large, or that the real one lacks, and can choose the wrong order."], "caution": "The crystal's structure or ground state is in some doubt; see the notes after the results.", "structure": {"cell": {"a": 4.234, "c": 9.796}, "sites": [["Sr", "2g", 0, 0.5, 0.2546], ["Ni", "1a", 0, 0, 0], ["Ni", "2g", 0, 0.5, 0.6145], ["Rh", "1b", 0.5, 0.5, 0], ["As", "1c", 0.5, 0.5, 0.5], ["As", "1d", 0, 0, 0.5], ["As", "2g", 0, 0.5, 0.8635]], "relaxed_in": "r²SCAN", "starting_structure": "a calculated one from the Alexandria database"}, "values": {"filled_shells": {"Ni 3d": {"electrons_per_atom": 8.9, "centre_eV": -2.1, "lower_mark_eV": -3.8, "upper_mark_eV": -1.0}, "Rh 4d": {"electrons_per_atom": 8.5, "centre_eV": -2.75, "lower_mark_eV": -4.8, "upper_mark_eV": -0.9}, "As 4s": {"electrons_per_atom": 1.7, "centre_eV": -11.56, "lower_mark_eV": -12.8, "upper_mark_eV": -6.6}, "As 4p": {"electrons_per_atom": 3.9, "centre_eV": -3.87, "lower_mark_eV": -5.9, "upper_mark_eV": -0.9}}, "states_at_the_fermi_level_per_eV_per_atom": 0.57, "mean_states_per_eV_per_atom_in_ranges_from_the_fermi_level": {"−1.5 to 0 eV": 0.75, "−0.3 to 0 eV": 0.54, "0 to 0.3 eV": 0.54, "0 to 1.5 eV": 0.41}, "shares_at_the_fermi_level_percent": {"Ni 3d": 33, "As 4p": 30, "Rh 4d": 16, "Sr 4d": 12, "As 4s": 4, "the rest": 6}, "states_at_the_fermi_level_per_eV_per_atom_of_its_element": {"Sr 4d": 0.33, "Ni 3d": 0.62, "Rh 4d": 0.91, "As 4s": 0.052, "As 4p": 0.42}}, "ground_state": {"method": "r²SCAN", "program": "our DFT code", "energy_above_hull_meV_per_atom": 35, "magnetic_order": "antiferromagnetic", "kind_of_order_is_decided_in_this_method": false}, "notes_on_the_results": {"notes": ["Within 1.5 eV of the Fermi level the density of states, per eV and atom and averaged over about 0.1 eV, is highest (1.51) at the lower end of that range. Within 1.5 eV of the Fermi level it is lowest (0.23) at the upper end of that range.", "The remaining notes are on the crystal's structure and ground state.", "The magnetic order is undecided, since the lowest states are too close to rank with confidence."]}, "run_times": {"this_property": ["Our DFT code, r²SCAN single point with density of states, 2 runs (20 atoms, 243 k-points, 1,024-point k-mesh for the density of states, spin-polarised): 1.9 to 2.6 min each on 16 vCPUs (AMD EPYC).", "Of these, the runs added for the analysis of the shells (methods run: r²SCAN) used 30 vCPU-minutes.", "Of these, the runs added for the analysis of the Fermi level (methods run: r²SCAN) used 42 vCPU-minutes.", "A calculation may also rest on runs that weren't added for it."]}}